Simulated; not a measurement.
{"formula": "Nb3P6TeO24", "space_group": "R3", "property": "relaxed structure and formation energy", "method": {"name": "r²SCAN", "program": "dft", "known_error": "On oxides and halides in our tests, it missed measured formation enthalpies by 0.07 eV per atom and volumes by 1% on average. Its competing phases and elements may have used any of our builds. Put on one zero, their energies agreed within 0.13 meV per atom in nine of ten, but about one magnetic run in fifty ended in another state."}, "notes": ["A learned potential took the relaxation's first steps, and DFT finished it. No distortion of lower symmetry was looked for, except any that an order of spins or orbitals brings, so the crystal may be unstable against one.", "The values with spin–orbit coupling rest on a further run, with no atom moved and the spins started along c. All the others leave it out.", "The hull is built from a list of measured and predicted phases of these elements, in the same method. Most of those were relaxed by a learned potential and then loosely by DFT, which in a few left the potential's cell as it was.", "In our tests the cohesive energies of 22 transition metals missed by 0.4 eV per atom on average, and a compound carries its elements' errors in proportion.", "A label such as Nb1 counts that element's sites, in the structure's order.", "Our list of phases has no other structure of this formula, so none was compared.", "r²SCAN can choose the wrong magnetic order, or give one to a crystal that really has none."], "caution": "Some of these results are doubtful; see the notes after them.", "structure": {"cell": {"a": 8.745, "c": 22.347}, "sites": [["Nb", "3a", 0, 0, 0], ["Nb", "3a", 0, 0, 0.2158], ["Nb", "3a", 0, 0, 0.4968], ["P", "9b", -0.0025, 0.2804, 0.6065], ["P", "9b", 0.0161, 0.7344, 0.1055], ["Te", "3a", 0, 0, 0.7128], ["O", "9b", 0.0123, 0.1893, 0.5498], ["O", "9b", 0.0194, 0.8306, 0.1636], ["O", "9b", 0.0751, 0.8601, 0.0521], ["O", "9b", 0.0777, 0.8333, 0.7642], ["O", "9b", 0.1449, 0.476, 0.9305], ["O", "9b", 0.1556, 0.6765, 0.1142], ["O", "9b", 0.187, 0.45, 0.325], ["O", "9b", 0.1751, 0.4437, 0.619]], "relaxed_in": "r²SCAN", "before_relaxation": {"source": "a guess, made by putting other elements into another crystal's structure, and relaxing or resizing it with learned potentials", "space_group": "R3", "cell": {"a": 8.732, "c": 22.388}, "sites": [["Nb", "3a", 0, 0, 0], ["Nb", "3a", 0, 0, 0.2171], ["Nb", "3a", 0, 0, 0.4971], ["P", "9b", 0.0006, 0.2838, 0.6063], ["P", "9b", 0.017, 0.7345, 0.1072], ["Te", "3a", 0, 0, 0.7143], ["O", "9b", 0.0185, 0.1943, 0.5501], ["O", "9b", 0.0216, 0.8316, 0.1648], ["O", "9b", 0.0645, 0.8594, 0.0534], ["O", "9b", 0.0671, 0.8297, 0.7681], ["O", "9b", 0.1457, 0.4713, 0.9304], ["O", "9b", 0.1636, 0.6863, 0.113], ["O", "9b", 0.1781, 0.4478, 0.3258], ["O", "9b", 0.1798, 0.4511, 0.6191]]}}, "values": {"formation_energy_eV_per_atom": -2.408, "energy_above_hull_meV_per_atom": 14, "cohesive_energy_eV_per_atom": 5.65, "band_gap_eV": 0.22, "gap_is_direct": true, "least_direct_gap_eV": 0.22, "density_g_per_cm3": 3.29, "volume_Å3_per_atom": 14.51, "magnetic_order": "ferromagnetic", "kind_of_order_is_decided_in_this_method": true, "net_moment_μB_per_formula_unit": 1.0, "formation_energy_with_spin_orbit_eV_per_atom": -2.406, "band_gap_with_spin_orbit_eV": 0.21, "dimensions_of_bonding": 3, "is_polar": true, "nearest_neighbours_Å": {"P–O": 1.51, "Nb–O": 1.94, "Te–O": 2.07}, "neighbours": {"Nb1": "6 O (3 at 2.02 and 3 at 2.04 Å) [NbO₆ octahedron, angles 85 to 95°]", "Nb2 and Nb3": "6 O at 1.94 to 1.99 Å [NbO₆ octahedron, angles 87 to 93°]", "P1 and P2": "4 O at 1.51 to 1.55 Å", "Te": "6 O (3 at 2.07 and 3 at 2.21 Å) [TeO₆ octahedron, angles 87 to 96°]", "O1, O2, O3, O5, O6 and O8": "1 P at 1.52 to 1.55 Å and 1 Nb at 1.94 to 2.04 Å (P–O–Nb 142 to 160°)", "O4 and O7": "1 P at 1.51 to 1.54 Å and 1 Te at 2.07 to 2.21 Å (P–O–Te 142 to 146°)"}, "lowest_mixture_of_other_formulas": [{"formula": "Nb5O2(PO4)7", "space_group": "C2/c", "share_of_atoms": 0.741, "formation_energy_eV_per_atom": -2.613}, {"formula": "P2TeO7", "space_group": "P-1", "share_of_atoms": 0.221, "formation_energy_eV_per_atom": -1.905, "structure_is_from": "our own calculations"}, {"formula": "P2O5", "space_group": "Pnma", "share_of_atoms": 0.031, "formation_energy_eV_per_atom": -2.118, "structure_is_from": "the Materials Project"}, {"formula": "Te", "share_of_atoms": 0.007}], "energy_above_that_mixture_meV_per_atom": 14}, "notes_on_the_results": {"notes": ["Through its 6 O, each Nb shares corners with 6 P. Through its 4 O, each P shares corners with 3 Nb and 1 Te. Through its 6 O, Te shares corners with 6 P.", "The formation energy is relative to bcc Nb, black P (measured enthalpies usually start from red P or else from white P, which lies higher), trigonal Te and O₂ molecules.", "The relaxed crystal is itself among the listed phases, one built by analogy with a form of Nb₃SbP₆O₂₄.", "The band gap is direct, at a point near k = (0.13, 0.15, 0.07). Both edges of the gap belong to the majority spin. Here k is in the reciprocal axes of the conventional cell.", "Spin–orbit coupling changes the gap by at most a third, and on average narrows the direct gaps by under a third of the least one, so the bands are taken not to be inverted by it.", "Without a U, the gap in r²SCAN of a compound with moments on an open d shell can be several times too narrow."]}, "run_times": {"relaxation_and_ground_state": ["The learned potential PET-MAD, first guess at the structure, which DFT may not use (34 atoms): 18 s on 4 vCPUs (AMD EPYC).", "r²SCAN single point, 13 runs: from 10 s (34 atoms, 50 k-points, light settings) to 4.3 min (136 atoms, 16 k-points, spin-polarised, light settings) on 16 vCPUs (AMD EPYC), summing to 14 min.", "r²SCAN relaxation, 3 runs (34 atoms): from 21 s (98 k-points, 2 steps) to 1.9 min (98 k-points, spin-polarised, 11 steps) on 16 vCPUs (AMD EPYC), summing to 2.8 min.", "r²SCAN single point with band energies, 3 runs (34 atoms, spin-polarised): from 23 s (3×3×3 k-mesh, bands at 13 k-points) to 71 s (98 k-points, bands at 31 k-points) on 16 vCPUs (AMD EPYC), summing to 2.7 min.", "r²SCAN+SOC single point with band energies, 2 runs (34 atoms, 3×3×3 k-mesh): 5.0 min (bands at 13 k-points) and 51 min (with a search for the band edges over many further k-points) on 16 vCPUs (AMD EPYC).", "Together these used 20 vCPU-hours."]}}